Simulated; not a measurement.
{"formula": "CaYIn4", "space_group": "Pmmm", "property": "relaxed structure and formation energy", "method": {"name": "r²SCAN", "program": "dft", "known_error": "On alloys and other crystals with few anions or none in our tests, it missed measured formation enthalpies by 0.05 eV per atom and volumes by 1.5% on average. Its competing phases and elements may have used any of our builds. Put on one zero, their energies agreed within 0.13 meV per atom in nine of ten, but about one magnetic run in fifty ended in another state."}, "notes": ["A learned potential took the relaxation's first steps, and DFT finished it. No distortion of lower symmetry was looked for, except any that an order of spins or orbitals brings, so the crystal may be unstable against one.", "The hull is built from a list of measured and predicted phases of these elements, in the same method. Most of those were relaxed by a learned potential and then loosely by DFT, which in a few left the potential's cell as it was.", "In our tests the cohesive energies of 22 transition metals missed by 0.4 eV per atom on average, and a compound carries its elements' errors in proportion.", "The states at the Fermi level are averaged over about 0.1 eV.", "A label such as In1 counts that element's sites, in the structure's order.", "The formation energy is relative to fcc Ca, hcp Y (ferromagnetic in r²SCAN, unlike the real metal; the moments lower that metal by about 40 meV per Y atom) and tetragonal In.", "Our list of phases has no other structure of this formula, so none was compared."], "structure": {"cell": {"a": 3.629, "b": 4.943, "c": 8.652}, "sites": [["Ca", "1a", 0, 0, 0], ["Y", "1g", 0, 0.5, 0.5], ["In", "2s", 0.5, 0, 0.3358], ["In", "2t", 0.5, 0.5, 0.1684]], "relaxed_in": "r²SCAN", "before_relaxation": {"source": "a calculated one from the Alexandria database", "space_group": "P2/m", "cell": {"a": 3.654, "b": 4.979, "c": 8.68, "beta": 90.05}, "sites": [["Ca", "1a", 0, 0, 0], ["Y", "1f", 0, 0.5, 0.5], ["In", "2m", 0.4683, 0, 0.3356], ["In", "2n", 0.478, 0.5, 0.8315]]}}, "values": {"formation_energy_eV_per_atom": -0.514, "energy_above_hull_meV_per_atom": 78, "cohesive_energy_eV_per_atom": 3.15, "band_gap_eV": 0.0, "states_at_fermi_level_per_eV_per_atom": 0.45, "unenhanced_sommerfeld_coefficient_mJ_per_K2_per_mol_of_atoms": 1.05, "density_g_per_cm3": 6.29, "volume_Å3_per_atom": 25.87, "magnetic_order": "none", "dimensions_of_bonding": 3, "is_polar": false, "nearest_neighbours_Å": {"In–In": 2.84, "Y–In": 3.38, "Ca–In": 3.39}, "neighbours": {"Ca": "12 In (8 at 3.39 and 4 at 3.43 Å) and 2 Ca at 3.63 Å", "Y": "12 In (8 at 3.38 and 4 at 3.39 Å) and 2 Y at 3.63 Å", "In1": "5 In (1 at 2.84, 2 at 2.86 and 2 at 3.63 Å), 4 Y at 3.38 Å and 2 Ca at 3.43 Å", "In2": "5 In (2 at 2.86, 1 at 2.91 and 2 at 3.63 Å), 4 Ca at 3.39 Å and 2 Y at 3.39 Å"}, "lowest_mixture_of_other_formulas": [{"formula": "CaIn2", "space_group": "P6_3/mmc", "share_of_atoms": 0.5, "formation_energy_eV_per_atom": -0.594, "structure_is_from": "the Materials Project"}, {"formula": "Y3In5", "space_group": "Pnma", "share_of_atoms": 0.333, "formation_energy_eV_per_atom": -0.621, "structure_is_from": "the Materials Project"}, {"formula": "YIn3", "space_group": "Pm-3m", "share_of_atoms": 0.167, "formation_energy_eV_per_atom": -0.528, "structure_is_from": "the Materials Project"}], "energy_above_that_mixture_meV_per_atom": 78}, "notes_on_the_results": {"notes": ["The crystal's relaxation began in space group P2/m with 6 atoms in the primitive cell, and ended within 0.03 Å of the higher symmetry of space group Pmmm.", "No lower state came from starting with parallel or opposed spins."]}, "run_times": {"relaxation_and_ground_state": ["The learned potential PET-MAD, first guess at the structure, which DFT may not use (6 atoms): 9 s on 4 vCPUs (Intel Xeon).", "r²SCAN single point, 4 runs (6 atoms): from 11 s (192 k-points, light settings) to 16 s (192 k-points, spin-polarised, light settings) on 4 vCPUs (AMD EPYC), summing to 55 s.", "r²SCAN single point, 5 runs (12 atoms, 96 k-points, spin-polarised, light settings): 7 to 9 s each on 16 vCPUs (AMD EPYC), summing to 41 s.", "r²SCAN relaxation, 2 runs (6 atoms): 14 s (252 k-points, 7 steps) and 28 s (540 k-points, 9 steps) on 16 vCPUs (AMD EPYC).", "r²SCAN single point with band energies (6 atoms, 288 k-points, bands at 399 k-points): 10 s on 16 vCPUs (AMD EPYC).", "Together these used 29 vCPU-minutes."]}}